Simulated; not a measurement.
{"formula": "CuBr", "space_group": "F-43m", "property": "the electronic and static permittivities, Born charges and optical vibrations at Γ", "method": {"name": "the dielectric response, starting from the crystal as relaxed in PBE0", "program": "our DFT code", "run_in": "PBE0", "as_run": ["Our DFT code calculated the response to a field and the vibrations at Γ by perturbation theory in PBE0, for the relaxed crystal."], "by_quantity": ["birefringence: PBE0, of the electrons alone, at long wavelengths; in size", "refractive index: PBE0, of the electrons alone, at long wavelengths"], "in_general": "Perturbation theory gives the electronic permittivity and, except in most magnets, the Born charges. Where it can't take the ground state's functional, another stands in. Harmonic vibrations give the ions' part. Against measurements, r²SCAN's electronic permittivity was typically 5% off (HSE06's 2%), at worst 31% high or 66% low, and the top frequency 3%. Across 120 crystals, r²SCAN's static permittivity was typically 4% off below 20, and 21% above. Our DFT code gives the electrons' response and force constants. A repeat uses VASP. Our own scripts take slopes where runs give only forces or Berry phases, impose symmetry and sum rules, find the modes, and apply Gonze and Lee's formulas."}, "notes": ["Our DFT code calculated the response to a field and the vibrations at Γ by perturbation theory in PBE0, for the relaxed crystal."], "structure": {"cell": {"a": 5.726}, "sites": [["Cu", "4a", 0, 0, 0], ["Br", "4c", 0.25, 0.25, 0.25]], "relaxed_in": "PBE0", "starting_structure": "a measured one from the Crystallography Open Database"}, "values": {"electronic_permittivity": 4.1, "static_permittivity": 6.5, "refractive_index": 2.025, "birefringence": 0, "lowest_optical_vibration_at_Γ_in_cm⁻¹": 126, "highest_vibration_at_Γ_without_the_longitudinal_shift_in_cm⁻¹": 126, "highest_vibration_at_Γ_with_the_longitudinal_shift_in_cm⁻¹": 159}, "notes_on_the_results": {"notes": ["Electronic permittivity ε∞, with the ions held: 4.10. Well below the gap and above the vibrations, the mean gives a refractive index of 2.025.", "Born charges in e, as means over directions: Cu +1.13, Br −1.13.", "Static permittivity, with the ions free and the cell held: 6.49. The ions' part comes from the vibration at 126 cm⁻¹, whose kinetic energy is 56% Cu and 44% Br.", "Optical vibrations at Γ, without the longitudinal shift, in cm⁻¹: 126* (×3). Those marked * are infrared-active. With the field that a long polar wave brings, the highest frequency in any direction is 159 cm⁻¹."]}, "run_times": {"this_calculation": ["Our DFT code, PBE0 DFPT Γ-point phonons with their ground state (2 atoms, 8×8×8 k-mesh): 3.0 min on 16 vCPUs (Intel Xeon).", "Our DFT code, PBE0 single point (2 atoms, 6×6×6 k-mesh): 20 s on 16 vCPUs (Intel Xeon).", "Our DFT code, PBE0 DFPT permittivity and Born charges with their ground state (2 atoms, 6×6×6 k-mesh): 16 s on 16 vCPUs (Intel Xeon).", "Together these used 57 vCPU-minutes."]}}